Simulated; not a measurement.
{"material": "amorphous B₀.₆Ga₀.₄O₁.₅ on InAs", "family": "amorphous insulators on silicon, germanium and other cubic channels", "design": {"channel": "InAs", "host": "B", "guest": "Ga", "share": 0.4, "nitrogen": 0}, "what": "one periodic stack of amorphous B₀.₆Ga₀.₄O₁.₅ and InAs(001), with two interfaces", "formula": "Ga31In48As40B47O129", "method": "A stack is periodic, with two abrupt interfaces on InAs(001), and has no native oxide, interlayer, hydrogen or fixed charge. Both of the channel's faces end in In. The insulator has just enough extra anions to take the electrons of the faces' cut bonds. The insulator was melted and quenched between the faces by the learned potential PET-MAD, with every mass set to 25 u, under restraints that keep the channel whole, its back bonds free of anions, the anions apart and the film unpolarised. Then r²SCAN relaxed it for up to about eight steps at one k-point, with the channel's inner planes held, and lined up the two sides by the potentials at their atoms. The insulator's edges are medians over 6 cells of the glass alone, which PET-MAD quenched and r²SCAN relaxed. They are from PBE0 with 1/ε∞ of exact exchange, in one snapshot of PET-MAD's zero-point and 300 K vibrations. The channel's edges are HSE06's at r²SCAN's lattice, with the valence edge raised as spin–orbit coupling raises r²SCAN's. The code is our DFT code, but for the channel's lattice and spin–orbit shift and the glass's ε∞, which are VASP's.", "check_against_measurements": {"summary": "This method failed its check, against internal photoemission from one group on 12 channels and photoemission from seven groups on silicon. Between channels, a change in the insulator's conduction edge over the channel's valence edge was 0.68 eV off (root mean square), where 0.5 was allowed and predicting no change gives 0.70. A change of insulator was 0.69 eV off for electrons, against 0.64, and 0.87 for holes, against 0.92. Without silica, both were about twice as far off as predicting no change. Against internal photoemission, the conduction edges of insulators other than silica lay 0.5 eV too low on silicon, on average, and 0.5 eV too high on germanium. Barriers for holes were 0.7 eV too high on average, and Al₂O₃'s and HfO₂'s on silicon 0.9 to 2.3 eV too high. Nine of the alloy channels weren't compared, SiGe among them. The channel's gap, which the barrier for electrons subtracts, is unchecked, as are the density, the permittivity and the bonds.", "properties": {}}, "caveats": ["The potential feels no long-range field, and it sets where the ions near the interface end up, and so the interface's dipole. Melting eight pairs again in r²SCAN moved their mean barriers by up to 0.7 eV, and the standard errors leave that out.", "A stack has a gap if r²SCAN gives it over 0.3 eV at its one k-point. The others are averaged in, and the mean is unsound if they are the majority.", "By our own rule, a cell is partly crystallised if its cations' strongest Bragg peak is over half a perfect crystal's. Glassy ones have 0.15 to 0.4 of it, and some lie between.", "The hybrid's gaps of these glasses can miss those of real films by about 2 eV either way. Silica's is 9.9 eV against a measured 8.9 (Afanas'ev and Stesmans, 2000)."], "this_stack": {"electron_barrier_ev": 3.356, "hole_barrier_ev": 3.755, "r2scan_gap_at_one_k_point_ev": 1.227}, "mean_of_all_stacks": {"electron_barrier_ev": 3.417, "hole_barrier_ev": 3.695, "percent_with_a_gap": 100.0}, "partly_crystallised": false, "strongest_bragg_peak_of_the_cations": 0.1, "mean_atom_of_the_channel_faces": {"bonds_to_insulator_anions": 2.625, "bonds_to_insulator_cations": 0.125, "bonds_along_the_face": 0.0, "share_with_under_four_bonds": 0.0}, "largest_force_left_ev_angstrom": 0.099, "quench_ps": 14.1, "structure_from_learned_potential": {"lattice_angstrom": [[12.219, 0.0, 0.0], [0.0, 12.219, 0.0], [0.0, 0.0, 36.316]], "sites_fractional": [["In", 0.0036, 0.978, 0.4167], ["In", 0.2618, 0.2961, 0.4251], ["In", 0.0046, 0.4587, 0.4343], ["In", 0.2173, 0.7635, 0.4278], ["In", 0.5415, 0.0225, 0.4156], ["In", 0.7414, 0.262, 0.4008], ["In", 0.5176, 0.5143, 0.4162], ["In", 0.7625, 0.7443, 0.4204], ["As", 0.1223, 0.3751, 0.3776], ["As", 0.3777, 0.1329, 0.3841], ["As", 0.1275, 0.8703, 0.3708], ["As", 0.3679, 0.6401, 0.3852], ["As", 0.6133, 0.3898, 0.3675], ["As", 0.8861, 0.1234, 0.3757], ["As", 0.6394, 0.8715, 0.3765], ["As", 0.8937, 0.6122, 0.3845], ["In", 0.0038, 0.251, 0.3345], ["In", 0.2603, 0.0076, 0.3371], ["In", 0.9938, 0.7409, 0.3359], ["In", 0.2522, 0.5073, 0.3384], ["In", 0.4909, 0.2426, 0.3347], ["In", 0.7558, 0.0019, 0.3352], ["In", 0.4987, 0.7536, 0.3378], ["In", 0.7628, 0.5123, 0.3361], ["As", 0.125, 0.125, 0.2944], ["As", 0.375, 0.375, 0.2944], ["As", 0.125, 0.625, 0.2944], ["As", 0.375, 0.875, 0.2944], ["As", 0.625, 0.125, 0.2944], ["As", 0.875, 0.375, 0.2944], ["As", 0.625, 0.625, 0.2944], ["As", 0.875, 0.875, 0.2944], ["In", 0.0, 0.0, 0.2523], ["In", 0.25, 0.25, 0.2523], ["In", 0.0, 0.5, 0.2523], ["In", 0.25, 0.75, 0.2523], ["In", 0.5, 0.0, 0.2523], ["In", 0.75, 0.25, 0.2523], ["In", 0.5, 0.5, 0.2523], ["In", 0.75, 0.75, 0.2523], ["As", 0.125, 0.375, 0.2103], ["As", 0.375, 0.125, 0.2103], ["As", 0.125, 0.875, 0.2103], ["As", 0.375, 0.625, 0.2103], ["As", 0.625, 0.375, 0.2103], ["As", 0.875, 0.125, 0.2103], ["As", 0.625, 0.875, 0.2103], ["As", 0.875, 0.625, 0.2103], ["In", 0.0, 0.25, 0.1682], ["In", 0.25, 0.0, 0.1682], ["In", 0.0, 0.75, 0.1682], ["In", 0.25, 0.5, 0.1682], ["In", 0.5, 0.25, 0.1682], ["In", 0.75, 0.0, 0.1682], ["In", 0.5, 0.75, 0.1682], ["In", 0.75, 0.5, 0.1682], ["As", 0.125, 0.125, 0.1262], ["As", 0.375, 0.375, 0.1262], ["As", 0.125, 0.625, 0.1262], ["As", 0.375, 0.875, 0.1262], ["As", 0.625, 0.125, 0.1262], ["As", 0.875, 0.375, 0.1262], ["As", 0.625, 0.625, 0.1262], ["As", 0.875, 0.875, 0.1262], ["In", 0.997, 0.003, 0.0844], ["In", 0.2486, 0.2502, 0.084], ["In", 0.0081, 0.4967, 0.0837], ["In", 0.2544, 0.7481, 0.0831], ["In", 0.496, 0.998, 0.0835], ["In", 0.7548, 0.2436, 0.0857], ["In", 0.4943, 0.5047, 0.0858], ["In", 0.7498, 0.7551, 0.0854], ["As", 0.1312, 0.3747, 0.0392], ["As", 0.3541, 0.1096, 0.0416], ["As", 0.1291, 0.8815, 0.0441], ["As", 0.3828, 0.6258, 0.0379], ["As", 0.6171, 0.3672, 0.0502], ["As", 0.8723, 0.1243, 0.0413], ["As", 0.6241, 0.8726, 0.0414], ["As", 0.8913, 0.6409, 0.0467], ["In", 0.9884, 0.2603, 0.9996], ["In", 0.2002, 0.0213, 0.9942], ["In", 0.9959, 0.7792, 0.001], ["In", 0.2756, 0.4807, 0.9975], ["In", 0.4974, 0.2289, 0.0115], ["In", 0.7411, 0.0019, 0.9992], ["In", 0.5478, 0.7142, 0.9997], ["In", 0.7534, 0.5035, 0.0212], ["B", 0.8076, 0.8658, 0.7043], ["O", 0.2254, 0.1361, 0.7353], ["B", 0.7826, 0.2906, 0.7724], ["Ga", 0.3155, 0.9204, 0.8693], ["O", 0.0943, 0.7098, 0.7593], ["O", 0.8658, 0.6886, 0.7896], ["O", 0.8569, 0.239, 0.8682], ["Ga", 0.1019, 0.065, 0.6365], ["B", 0.0479, 0.0783, 0.9423], ["B", 0.8915, 0.5419, 0.5109], ["Ga", 0.3008, 0.252, 0.5112], ["B", 0.5257, 0.6551, 0.7087], ["Ga", 0.8684, 0.4414, 0.5828], ["O", 0.3628, 0.1824, 0.5543], ["O", 0.6603, 0.1448, 0.4368], ["O", 0.113, 0.3598, 0.6557], ["O", 0.8743, 0.8873, 0.4355], ["O", 0.3496, 0.6588, 0.568], ["O", 0.3928, 0.3659, 0.9781], ["O", 0.8698, 0.4074, 0.9945], ["O", 0.9048, 0.8987, 0.5226], ["Ga", 0.6564, 0.309, 0.7093], ["Ga", 0.5863, 0.7781, 0.4893], ["O", 0.6234, 0.2085, 0.5376], ["Ga", 0.9845, 0.1763, 0.752], ["O", 0.0057, 0.749, 0.4988], ["O", 0.7263, 0.0278, 0.4841], ["O", 0.9115, 0.2976, 0.9462], ["O", 0.5241, 0.2791, 0.6935], ["O", 0.2616, 0.7643, 0.6427], ["O", 0.3093, 0.6359, 0.8493], ["O", 0.6454, 0.6159, 0.4373], ["O", 0.5149, 0.4541, 0.9348], ["O", 0.7313, 0.4557, 0.594], ["O", 0.4241, 0.9335, 0.9046], ["B", 0.2208, 0.6151, 0.8709], ["O", 0.2851, 0.7859, 0.7611], ["B", 0.3848, 0.717, 0.842], ["O", 0.7218, 0.0858, 0.5782], ["Ga", 0.8209, 0.9118, 0.4822], ["O", 0.1301, 0.6228, 0.5292], ["B", 0.2066, 0.6719, 0.6319], ["O", 0.7205, 0.9648, 0.9405], ["O", 0.645, 0.1497, 0.9873], ["B", 0.328, 0.0931, 0.8139], ["B", 0.1152, 0.2699, 0.8166], ["O", 0.171, 0.9161, 0.8822], ["B", 0.9497, 0.0534, 0.8122], ["O", 0.6848, 0.9135, 0.6039], ["Ga", 0.3958, 0.5518, 0.6559], ["O", 0.3689, 0.9015, 0.6971], ["Ga", 0.6492, 0.5175, 0.9385], ["B", 0.6206, 0.7246, 0.9128], ["Ga", 0.0488, 0.8284, 0.6061], ["Ga", 0.1188, 0.0661, 0.8649], ["Ga", 0.6109, 0.802, 0.6253], ["Ga", 0.2844, 0.662, 0.5236], ["O", 0.7284, 0.8912, 0.728], ["B", 0.4958, 0.9666, 0.8019], ["O", 0.6334, 0.8144, 0.8888], ["O", 0.9937, 0.0497, 0.7781], ["B", 0.1322, 0.9735, 0.4784], ["O", 0.9926, 0.2951, 0.4686], ["O", 0.3124, 0.9185, 0.5553], ["O", 0.4692, 0.6111, 0.6179], ["Ga", 0.5923, 0.8006, 0.8397], ["Ga", 0.4523, 0.8963, 0.5663], ["O", 0.1175, 0.6856, 0.6094], ["O", 0.855, 0.1088, 0.819], ["O", 0.6437, 0.4986, 0.6516], ["B", 0.4996, 0.9589, 0.4927], ["B", 0.2635, 0.8951, 0.5225], ["O", 0.193, 0.0733, 0.6747], ["O", 0.5578, 0.9443, 0.8311], ["O", 0.9731, 0.9874, 0.6295], ["O", 0.4196, 0.0475, 0.7994], ["O", 0.1887, 0.5581, 0.9577], ["O", 0.5825, 0.352, 0.6148], ["O", 0.9528, 0.8117, 0.6489], ["B", 0.9185, 0.7277, 0.6742], ["O", 0.1505, 0.5336, 0.8623], ["O", 0.19, 0.9742, 0.5106], ["Ga", 0.8478, 0.1959, 0.9143], ["O", 0.5025, 0.7714, 0.5875], ["Ga", 0.9616, 0.8469, 0.8525], ["B", 0.3502, 0.2257, 0.5907], ["O", 0.2932, 0.9567, 0.9526], ["O", 0.9536, 0.8506, 0.9038], ["O", 0.8821, 0.454, 0.6729], ["O", 0.9349, 0.278, 0.6499], ["O", 0.6949, 0.6842, 0.6348], ["O", 0.5204, 0.7302, 0.738], ["Ga", 0.6358, 0.8153, 0.7556], ["B", 0.9145, 0.2342, 0.5509], ["O", 0.4925, 0.691, 0.8393], ["O", 0.3088, 0.5624, 0.4867], ["Ga", 0.1181, 0.3082, 0.5742], ["B", 0.8602, 0.3432, 0.668], ["O", 0.5274, 0.8854, 0.5208], ["Ga", 0.0617, 0.5791, 0.5743], ["O", 0.5121, 0.9071, 0.7689], ["O", 0.8038, 0.2419, 0.5523], ["O", 0.161, 0.2785, 0.528], ["O", 0.0574, 0.7474, 0.8375], ["O", 0.2774, 0.0534, 0.8451], ["O", 0.626, 0.6412, 0.6939], ["B", 0.4244, 0.893, 0.6649], ["B", 0.3969, 0.96, 0.9416], ["O", 0.4257, 0.3268, 0.5029], ["Ga", 0.4808, 0.3015, 0.6471], ["O", 0.5347, 0.2653, 0.954], ["O", 0.1434, 0.3676, 0.8304], ["O", 0.0975, 0.1163, 0.9105], ["O", 0.264, 0.2956, 0.5954], ["O", 0.5679, 0.764, 0.9444], ["B", 0.0439, 0.2832, 0.6433], ["B", 0.4794, 0.3685, 0.9537], ["O", 0.0511, 0.5192, 0.8052], ["O", 0.0833, 0.184, 0.8357], ["O", 0.5377, 0.0189, 0.5773], ["O", 0.0805, 0.2032, 0.6164], ["O", 0.6579, 0.6263, 0.9049], ["O", 0.5585, 0.648, 0.5086], ["O", 0.829, 0.1858, 0.4683], ["B", 0.2137, 0.544, 0.4686], ["O", 0.4902, 0.9791, 0.9615], ["O", 0.2286, 0.1983, 0.4702], ["O", 0.4288, 0.6122, 0.6992], ["Ga", 0.5015, 0.1322, 0.5424], ["Ga", 0.1022, 0.8572, 0.9213], ["O", 0.7864, 0.2874, 0.8103], ["O", 0.9196, 0.0771, 0.9371], ["O", 0.2831, 0.8008, 0.5029], ["O", 0.5126, 0.9069, 0.4593], ["B", 0.833, 0.2121, 0.8333], ["O", 0.1042, 0.7368, 0.9533], ["O", 0.4215, 0.1968, 0.6165], ["Ga", 0.4078, 0.8374, 0.7388], ["O", 0.6845, 0.7581, 0.7993], ["O", 0.1392, 0.8966, 0.4519], ["B", 0.7136, 0.177, 0.556], ["Ga", 0.8698, 0.9313, 0.9358], ["O", 0.047, 0.1524, 0.7073], ["O", 0.0702, 0.9629, 0.9554], ["O", 0.5273, 0.8552, 0.6628], ["B", 0.461, 0.38, 0.4726], ["B", 0.4374, 0.675, 0.5899], ["O", 0.7681, 0.4296, 0.9377], ["O", 0.8449, 0.3582, 0.436], ["O", 0.4062, 0.3804, 0.439], ["B", 0.7367, 0.1192, 0.464], ["O", 0.8701, 0.2645, 0.7506], ["O", 0.1456, 0.4566, 0.5857], ["B", 0.6531, 0.4337, 0.6195], ["O", 0.8504, 0.9475, 0.6814], ["O", 0.5594, 0.4371, 0.4705], ["O", 0.7282, 0.7909, 0.4763], ["B", 0.1676, 0.6484, 0.9388], ["O", 0.9967, 0.7797, 0.5635], ["B", 0.115, 0.4763, 0.8316], ["O", 0.2841, 0.1808, 0.7958], ["B", 0.6353, 0.2025, 0.9537], ["B", 0.8462, 0.3835, 0.9582], ["B", 0.9689, 0.8111, 0.528], ["O", 0.3659, 0.4073, 0.6509], ["O", 0.1675, 0.9209, 0.6178], ["O", 0.362, 0.9231, 0.633], ["Ga", 0.584, 0.9157, 0.9274], ["O", 0.9989, 0.9908, 0.8407], ["O", 0.2436, 0.5737, 0.6439], ["Ga", 0.2276, 0.4162, 0.6292], ["O", 0.3518, 0.8225, 0.8352], ["O", 0.9606, 0.6283, 0.6704], ["O", 0.8667, 0.8714, 0.9823], ["O", 0.0579, 0.056, 0.4701], ["B", 0.1535, 0.1219, 0.7058], ["O", 0.9776, 0.1607, 0.5344], ["O", 0.9779, 0.5596, 0.4859], ["B", 0.8006, 0.7555, 0.8085], ["O", 0.8493, 0.7609, 0.701], ["O", 0.7648, 0.2981, 0.6765], ["O", 0.962, 0.3275, 0.5681], ["O", 0.0872, 0.1421, 0.975], ["B", 0.2631, 0.8719, 0.6311], ["O", 0.1753, 0.4498, 0.4549], ["O", 0.6869, 0.3253, 0.7566], ["B", 0.886, 0.2781, 0.4586], ["B", 0.6505, 0.0048, 0.5871], ["B", 0.6561, 0.6071, 0.6584], ["Ga", 0.0088, 0.6595, 0.8016], ["Ga", 0.6507, 0.5535, 0.485], ["B", 0.9336, 0.5313, 0.6529], ["B", 0.1891, 0.7481, 0.7605], ["O", 0.1419, 0.6407, 0.4636], ["B", 0.9207, 0.9238, 0.6542], ["O", 0.8222, 0.8254, 0.8362], ["O", 0.4652, 0.0609, 0.4988], ["Ga", 0.075, 0.1915, 0.4953], ["O", 0.7006, 0.199, 0.9251], ["O", 0.7888, 0.5197, 0.501], ["O", 0.9244, 0.5424, 0.5479], ["O", 0.6501, 0.5851, 0.9849], ["O", 0.2063, 0.6734, 0.9039], ["B", 0.0628, 0.6493, 0.4961], ["O", 0.1182, 0.2519, 0.7758], ["O", 0.9545, 0.5229, 0.6159], ["B", 0.2113, 0.1889, 0.7675]]}, "structure_after_r2scan": {"lattice_angstrom": [[12.219, 0.0, 0.0], [0.0, 12.219, 0.0], [0.0, 0.0, 36.316]], "sites_fractional": [["In", 0.9932, 0.971, 0.4154], ["In", 0.2531, 0.2868, 0.4244], ["In", 0.9969, 0.4456, 0.4321], ["In", 0.2144, 0.7578, 0.4348], ["In", 0.5309, 0.0218, 0.4133], ["In", 0.73, 0.2555, 0.4004], ["In", 0.5025, 0.509, 0.421], ["In", 0.7577, 0.7498, 0.4208], ["As", 0.1182, 0.3706, 0.376], ["As", 0.3728, 0.1346, 0.3824], ["As", 0.1336, 0.867, 0.3739], ["As", 0.3601, 0.6378, 0.3875], ["As", 0.6074, 0.395, 0.3701], ["As", 0.8782, 0.1202, 0.3755], ["As", 0.6328, 0.869, 0.376], ["As", 0.8872, 0.6105, 0.3866], ["In", 0.9983, 0.246, 0.3343], ["In", 0.2575, 0.0059, 0.3369], ["In", 0.9943, 0.7414, 0.3378], ["In", 0.2505, 0.505, 0.3389], ["In", 0.4914, 0.2449, 0.3351], ["In", 0.7512, 0.9973, 0.3347], ["In", 0.493, 0.7479, 0.3386], ["In", 0.7604, 0.5103, 0.3368], ["As", 0.125, 0.125, 0.2944], ["As", 0.375, 0.375, 0.2944], ["As", 0.125, 0.625, 0.2944], ["As", 0.375, 0.875, 0.2944], ["As", 0.625, 0.125, 0.2944], ["As", 0.875, 0.375, 0.2944], ["As", 0.625, 0.625, 0.2944], ["As", 0.875, 0.875, 0.2944], ["In", 0.0, 0.0, 0.2523], ["In", 0.25, 0.25, 0.2523], ["In", 0.0, 0.5, 0.2523], ["In", 0.25, 0.75, 0.2523], ["In", 0.5, 0.0, 0.2523], ["In", 0.75, 0.25, 0.2523], ["In", 0.5, 0.5, 0.2523], ["In", 0.75, 0.75, 0.2523], ["As", 0.125, 0.375, 0.2103], ["As", 0.375, 0.125, 0.2103], ["As", 0.125, 0.875, 0.2103], ["As", 0.375, 0.625, 0.2103], ["As", 0.625, 0.375, 0.2103], ["As", 0.875, 0.125, 0.2103], ["As", 0.625, 0.875, 0.2103], ["As", 0.875, 0.625, 0.2103], ["In", 0.0, 0.25, 0.1682], ["In", 0.25, 0.0, 0.1682], ["In", 0.0, 0.75, 0.1682], ["In", 0.25, 0.5, 0.1682], ["In", 0.5, 0.25, 0.1682], ["In", 0.75, 0.0, 0.1682], ["In", 0.5, 0.75, 0.1682], ["In", 0.75, 0.5, 0.1682], ["As", 0.125, 0.125, 0.1262], ["As", 0.375, 0.375, 0.1262], ["As", 0.125, 0.625, 0.1262], ["As", 0.375, 0.875, 0.1262], ["As", 0.625, 0.125, 0.1262], ["As", 0.875, 0.375, 0.1262], ["As", 0.625, 0.625, 0.1262], ["As", 0.875, 0.875, 0.1262], ["In", 0.9968, 0.0031, 0.0838], ["In", 0.2484, 0.2503, 0.0836], ["In", 0.0076, 0.4966, 0.0835], ["In", 0.2541, 0.7483, 0.0829], ["In", 0.4955, 0.998, 0.0833], ["In", 0.7536, 0.2447, 0.0852], ["In", 0.4944, 0.5044, 0.085], ["In", 0.7498, 0.7552, 0.0848], ["As", 0.1285, 0.3732, 0.0387], ["As", 0.3519, 0.1078, 0.0413], ["As", 0.1298, 0.882, 0.0433], ["As", 0.3806, 0.626, 0.0374], ["As", 0.6176, 0.3685, 0.0487], ["As", 0.871, 0.1241, 0.0407], ["As", 0.6229, 0.873, 0.041], ["As", 0.8923, 0.6414, 0.0458], ["In", 0.9842, 0.261, 0.9984], ["In", 0.1955, 0.0243, 0.9931], ["In", 0.9954, 0.7804, 1.0], ["In", 0.2727, 0.48, 0.9975], ["In", 0.4952, 0.2294, 0.0116], ["In", 0.7388, 0.0027, 0.9984], ["In", 0.5458, 0.7142, 0.9996], ["In", 0.7545, 0.5045, 0.0197], ["B", 0.7918, 0.8499, 0.7024], ["O", 0.2124, 0.1178, 0.7326], ["B", 0.7705, 0.2707, 0.7706], ["Ga", 0.3106, 0.9185, 0.8686], ["O", 0.0857, 0.7013, 0.7589], ["O", 0.8578, 0.6831, 0.7881], ["O", 0.8493, 0.226, 0.8664], ["Ga", 0.0901, 0.0386, 0.6338], ["B", 0.0402, 0.0755, 0.9412], ["B", 0.8851, 0.5095, 0.5103], ["Ga", 0.2899, 0.2285, 0.5102], ["B", 0.5163, 0.6364, 0.7059], ["Ga", 0.8539, 0.4195, 0.582], ["O", 0.3504, 0.1579, 0.5532], ["O", 0.6504, 0.1392, 0.4366], ["O", 0.0976, 0.3343, 0.654], ["O", 0.8588, 0.8906, 0.4353], ["O", 0.3341, 0.6358, 0.5659], ["O", 0.3907, 0.3644, 0.9795], ["O", 0.8697, 0.4074, 0.9927], ["O", 0.9008, 0.8825, 0.5214], ["Ga", 0.6429, 0.282, 0.7072], ["Ga", 0.5949, 0.721, 0.4914], ["O", 0.6085, 0.1829, 0.5381], ["Ga", 0.9752, 0.1634, 0.7502], ["O", 0.9841, 0.7204, 0.4979], ["O", 0.7144, 0.0216, 0.4845], ["O", 0.9039, 0.2942, 0.9446], ["O", 0.5106, 0.2569, 0.6909], ["O", 0.2462, 0.7437, 0.6418], ["O", 0.3013, 0.6303, 0.8472], ["O", 0.6106, 0.614, 0.4516], ["O", 0.5085, 0.457, 0.936], ["O", 0.7135, 0.4244, 0.589], ["O", 0.4195, 0.936, 0.9034], ["B", 0.214, 0.6062, 0.869], ["O", 0.2819, 0.7617, 0.7602], ["B", 0.377, 0.7123, 0.8414], ["O", 0.7108, 0.0569, 0.5766], ["Ga", 0.8102, 0.9068, 0.4833], ["O", 0.1167, 0.6029, 0.5286], ["B", 0.1899, 0.652, 0.6314], ["O", 0.715, 0.9616, 0.9401], ["O", 0.6438, 0.1517, 0.987], ["B", 0.3186, 0.0819, 0.8108], ["B", 0.1083, 0.2605, 0.8133], ["O", 0.166, 0.9126, 0.8814], ["B", 0.9431, 0.0419, 0.8107], ["O", 0.6765, 0.8822, 0.601], ["Ga", 0.3778, 0.5336, 0.655], ["O", 0.3612, 0.8808, 0.6955], ["Ga", 0.6437, 0.5184, 0.9382], ["B", 0.6135, 0.7256, 0.9126], ["Ga", 0.0314, 0.8089, 0.6042], ["Ga", 0.112, 0.0603, 0.8634], ["Ga", 0.5961, 0.7734, 0.6215], ["Ga", 0.2665, 0.6439, 0.5223], ["O", 0.716, 0.8795, 0.7268], ["B", 0.4841, 0.9533, 0.7991], ["O", 0.6251, 0.8146, 0.8881], ["O", 0.987, 0.0375, 0.7766], ["B", 0.1097, 0.9549, 0.4789], ["O", 0.9859, 0.2815, 0.4667], ["O", 0.3041, 0.8883, 0.5515], ["O", 0.4519, 0.5902, 0.6166], ["Ga", 0.5852, 0.7969, 0.8392], ["Ga", 0.4473, 0.8623, 0.5563], ["O", 0.0999, 0.6655, 0.6092], ["O", 0.8472, 0.0961, 0.817], ["O", 0.6339, 0.4713, 0.6481], ["B", 0.4797, 0.9272, 0.4853], ["B", 0.2493, 0.8755, 0.5193], ["O", 0.1744, 0.0436, 0.6738], ["O", 0.548, 0.9383, 0.8284], ["O", 0.9612, 0.9565, 0.6262], ["O", 0.4048, 0.0304, 0.7949], ["O", 0.1843, 0.5557, 0.9575], ["O", 0.5581, 0.3333, 0.6109], ["O", 0.9309, 0.7846, 0.6466], ["B", 0.8953, 0.7046, 0.6729], ["O", 0.1462, 0.5226, 0.86], ["O", 0.1769, 0.957, 0.5093], ["Ga", 0.8402, 0.1909, 0.9134], ["O", 0.49, 0.7451, 0.5834], ["Ga", 0.9534, 0.8388, 0.8522], ["B", 0.3358, 0.2026, 0.5893], ["O", 0.288, 0.9676, 0.9505], ["O", 0.9473, 0.8472, 0.9034], ["O", 0.867, 0.4245, 0.6722], ["O", 0.9205, 0.2498, 0.648], ["O", 0.6821, 0.6573, 0.6318], ["O", 0.5169, 0.712, 0.735], ["Ga", 0.627, 0.7999, 0.7548], ["B", 0.9022, 0.2118, 0.5495], ["O", 0.4852, 0.6876, 0.8395], ["O", 0.3004, 0.5513, 0.4842], ["Ga", 0.1042, 0.2877, 0.5727], ["B", 0.8454, 0.3144, 0.6662], ["O", 0.5064, 0.8378, 0.5092], ["Ga", 0.0464, 0.5602, 0.5739], ["O", 0.5017, 0.8878, 0.7673], ["O", 0.7915, 0.2136, 0.5511], ["O", 0.1518, 0.2616, 0.5267], ["O", 0.0481, 0.7379, 0.8373], ["O", 0.2721, 0.0489, 0.8434], ["O", 0.6142, 0.6126, 0.6908], ["B", 0.4125, 0.8688, 0.6625], ["B", 0.3923, 0.9673, 0.94], ["O", 0.4176, 0.2983, 0.5021], ["Ga", 0.4632, 0.2811, 0.6451], ["O", 0.532, 0.2666, 0.954], ["O", 0.1388, 0.3587, 0.8262], ["O", 0.0864, 0.112, 0.9086], ["O", 0.251, 0.2752, 0.5936], ["O", 0.561, 0.7657, 0.9441], ["B", 0.0296, 0.2567, 0.6417], ["B", 0.4759, 0.3691, 0.9544], ["O", 0.041, 0.5104, 0.804], ["O", 0.0759, 0.1761, 0.8331], ["O", 0.5302, 0.9812, 0.5719], ["O", 0.068, 0.1775, 0.6147], ["O", 0.6522, 0.6277, 0.9049], ["O", 0.5877, 0.6123, 0.5249], ["O", 0.8202, 0.1761, 0.4676], ["B", 0.2038, 0.5282, 0.4672], ["O", 0.4854, 0.9856, 0.96], ["O", 0.2187, 0.1826, 0.4681], ["O", 0.4161, 0.5996, 0.6969], ["Ga", 0.4885, 0.1022, 0.5411], ["Ga", 0.0959, 0.8555, 0.9203], ["O", 0.7763, 0.2729, 0.8085], ["O", 0.9121, 0.0737, 0.9373], ["O", 0.2643, 0.7811, 0.4982], ["O", 0.4798, 0.9027, 0.4495], ["B", 0.8244, 0.1988, 0.8318], ["O", 0.1026, 0.7347, 0.9517], ["O", 0.4046, 0.1728, 0.6158], ["Ga", 0.4012, 0.816, 0.7366], ["O", 0.6767, 0.7498, 0.799], ["O", 0.102, 0.8704, 0.4554], ["B", 0.7009, 0.1494, 0.5549], ["Ga", 0.8633, 0.9274, 0.9353], ["O", 0.0337, 0.1351, 0.7052], ["O", 0.0655, 0.9608, 0.9547], ["O", 0.5136, 0.8262, 0.6593], ["B", 0.4552, 0.355, 0.473], ["B", 0.423, 0.6512, 0.5875], ["O", 0.76, 0.4271, 0.9376], ["O", 0.8401, 0.3463, 0.4339], ["O", 0.4001, 0.3683, 0.4398], ["B", 0.7263, 0.1117, 0.4638], ["O", 0.8589, 0.2491, 0.7486], ["O", 0.1285, 0.4364, 0.5853], ["B", 0.6357, 0.4086, 0.6154], ["O", 0.8358, 0.9282, 0.6784], ["O", 0.5563, 0.4073, 0.4725], ["O", 0.7216, 0.784, 0.4768], ["B", 0.1631, 0.644, 0.9375], ["O", 0.981, 0.7542, 0.5621], ["B", 0.1085, 0.4668, 0.8293], ["O", 0.2736, 0.1689, 0.7924], ["B", 0.6313, 0.2024, 0.9532], ["B", 0.8408, 0.381, 0.9569], ["B", 0.9545, 0.7877, 0.5266], ["O", 0.3496, 0.3879, 0.6504], ["O", 0.1554, 0.8988, 0.6145], ["O", 0.3478, 0.9012, 0.6317], ["Ga", 0.5775, 0.9169, 0.9265], ["O", 0.9928, 0.9818, 0.8395], ["O", 0.2259, 0.5534, 0.6434], ["Ga", 0.2118, 0.3945, 0.6282], ["O", 0.3432, 0.8178, 0.8351], ["O", 0.9341, 0.6033, 0.6713], ["O", 0.8633, 0.8694, 0.9822], ["O", 0.0463, 0.0437, 0.4691], ["B", 0.1386, 0.1, 0.7039], ["O", 0.9692, 0.143, 0.5324], ["O", 0.9704, 0.5309, 0.4858], ["B", 0.7924, 0.7479, 0.808], ["O", 0.8289, 0.7431, 0.6997], ["O", 0.7493, 0.2689, 0.674], ["O", 0.9475, 0.3055, 0.5674], ["O", 0.0805, 0.1414, 0.9735], ["B", 0.2502, 0.8506, 0.6291], ["O", 0.168, 0.4325, 0.4545], ["O", 0.6717, 0.2954, 0.7547], ["B", 0.8791, 0.2662, 0.457], ["B", 0.6416, 0.9726, 0.584], ["B", 0.6438, 0.5798, 0.6553], ["Ga", 0.9993, 0.6511, 0.801], ["Ga", 0.6438, 0.5102, 0.4944], ["B", 0.9132, 0.5066, 0.6528], ["B", 0.1831, 0.732, 0.7599], ["O", 0.1279, 0.621, 0.463], ["B", 0.9035, 0.8978, 0.6513], ["O", 0.8139, 0.8159, 0.8362], ["O", 0.449, 0.0243, 0.5001], ["Ga", 0.066, 0.1782, 0.4933], ["O", 0.6934, 0.1951, 0.9237], ["O", 0.7873, 0.4736, 0.4992], ["O", 0.9121, 0.5203, 0.5474], ["O", 0.6494, 0.5871, 0.9845], ["O", 0.1991, 0.6636, 0.9019], ["B", 0.048, 0.625, 0.4953], ["O", 0.1085, 0.2397, 0.7724], ["O", 0.9341, 0.5023, 0.6157], ["B", 0.2002, 0.1742, 0.7643]]}, "definitions": "The barrier for holes is the channel's valence edge less the insulator's, and that for electrons is the insulator's conduction edge less the channel's. By our own rule, the glass's valence edge passes over one filled level for every 20 anions, which in oxides usually puts it 0.2 to 0.7 eV under the highest, and with nitrogen can put it further. Its conduction edge passes over up to as many empty levels that are spread over fewer than ten atoms.", "run_times": ["r²SCAN and HSE06 on the channel's crystal in our DFT code (8 atoms): 52 s on 16 vCPUs (AMD EPYC).", "melt, quench and vibrations of the glass with PET-MAD, 6 runs (125 atoms): 2,158 to 3,386 s each on 4 vCPUs (AMD EPYC).", "r²SCAN relaxation of the glass in our DFT code, 6 runs (125 atoms): 205 to 811 s each on 16 vCPUs (AMD EPYC, Intel Xeon).", "levels of the glass in our DFT code, once with HSE06 and twice with dielectric-dependent PBE0, 6 runs (125 atoms): 286 to 542 s each on 16 vCPUs (AMD EPYC).", "melt and quench of the insulator on the channel with PET-MAD, 10 runs (295 atoms): 752 to 2,390 s each on 16 vCPUs (AMD EPYC, Intel Xeon).", "r²SCAN relaxation of the stack in our DFT code, 10 runs (295 atoms): 322 to 538 s each on 16 vCPUs (AMD EPYC, Intel Xeon)."]}